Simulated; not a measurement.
{"formula": "Cu2ZnSiTe2Se2", "space_group": "C2", "property": "surface energy and band edges", "of": {"face": "(0 0 1)", "termination": "half a plane of Zn, with Te at 0.67 Å beneath it as cut"}, "method": {"name": "r²SCAN on a slab, with HSE06 for the band edges that are marked so", "program": "dft", "known_error": "In our tests on ten faces, ionisation energies were on average 0.4 eV off in HSE06 and 0.8 in r²SCAN, and up to 1.1 and 1.7 too low (MgO), and seven faces' affinities 0.3 and 0.4 eV off on average, and up to 0.9 and 1.2; the surface energy is untested."}, "notes": ["The cut leaves half of one plane on each side, and a face that ends in a whole plane can have very different values.", "The cut breaks 5.4 Cu–Te (2.55 Å), 2.7 Zn–Se (2.50 Å) and 2.7 Zn–Te (2.66 Å) bonds per nm², for the two new faces together.", "The slab is bare and stoichiometric. A learned potential (PET-OMat) chose its cut and starting positions, from which r²SCAN relaxed it, with its middle held. A reconstruction may have been missed.", "The values leave out spin–orbit coupling.", "The remaining notes are on the crystal's structure and ground state.", "r²SCAN puts Cu's and Ag's filled d levels too high, so such a compound's gap is typically 0.6 to 1.1 eV too narrow, and can close."], "caution": "Some of these results are doubtful; see the notes after them.", "structure": {"cell": {"a": 12.779, "b": 5.76, "c": 5.737, "beta": 115.88}, "sites": [["Cu", "4c", 0.2498, 0, 0.2779], ["Zn", "2a", 0, 0.4869, 0], ["Si", "2b", 0, 0.0264, 0.5], ["Te", "4c", 0.1314, 0.7658, 0.8697], ["Se", "4c", 0.1234, 0.2446, 0.3836]], "relaxed_in": "r²SCAN", "starting_structure": "a calculated one from the Open Quantum Materials Database", "slab": {"atoms": 64, "thickness_A": 20.6, "surface_cell": {"a": 5.76, "b": 12.78, "gamma": 90.0}}}, "values": {"surface_energy_J_per_m2": 0.46, "ionisation_energy_eV": 4.94, "electron_affinity_eV": 4.22, "ionisation_energy_hse06_eV": 5.44, "electron_affinity_hse06_eV": 4.08, "gap_at_face_eV": 0.72, "tensile_surface_stress_averaged_over_directions_N_per_m": 0.1, "outer_atoms_move_out_from_slab_middle_A": {"Zn": -1.75}}, "ground_state": {"method": "r²SCAN", "program": "dft", "energy_above_hull_meV_per_atom": 37, "magnetic_order": "none"}, "notes_on_the_results": {"notes": ["Relaxing forms new Cu–Zn bonds of 2.51 Å.", "It moves Zn atoms by up to 1.8 Å, so the values are of a face that has rearranged, and may no longer end as it was cut.", "Another cut of this face gives 0.42 J/m², as the mean of its two sides."]}, "run_times": {"this_property": ["The learned potential PET-OMat, first guess at the structure, which DFT may not use (8 atoms): 7 s on 4 vCPUs (Intel Xeon).", "The learned potential PET-OMat, screening and relaxations of candidate slabs, 3 runs (at most 128 atoms): from 50 s (1 face) to 6.0 min (15 faces) on 16 vCPUs (AMD EPYC), summing to 8.2 min.", "r²SCAN relaxation in a fixed cell (24 atoms, 16 k-points, cell with vacuum, 5 steps): 83 s on 4 vCPUs (Intel Xeon 6975P-C).", "r²SCAN relaxation in a fixed cell (32 atoms, 16 k-points, cell with vacuum, 4 steps): 5 s on one H100 GPU.", "r²SCAN single point, 3 runs: from 21 s (8 atoms, 150 k-points) to 90 s (24 atoms, 25 k-points, cell with vacuum) on 4 vCPUs (Intel Xeon), summing to 3.0 min.", "r²SCAN single point with band energies (32 atoms, 25 k-points, bands at 28 k-points, cell with vacuum): 5 s on one H100 GPU.", "r²SCAN single point with band energies (8 atoms, 5×5×5 k-mesh, bands at 1 k-point): 27 s on 4 vCPUs (Intel Xeon Platinum 8488C).", "HSE06 single point with band energies (8 atoms, 75 k-points, bands at 2 k-points): 37 s on 16 vCPUs (AMD EPYC).", "r²SCAN single point with band energies (8 atoms, 75 k-points, bands at 1 k-point): 14 s on 4 vCPUs (AMD EPYC).", "r²SCAN single point with band energies, 3 runs (64 atoms, cell with vacuum): from 2.5 min (12 k-points, bands at 17 k-points) to 2.7 min (15 k-points, bands at 18 k-points) on 16 vCPUs (AMD EPYC), summing to 7.9 min.", "r²SCAN single point, 2 runs: 28 s (24 atoms, 9 k-points, cell with vacuum) and 73 s (16 atoms, 84 k-points) on 4 vCPUs (AMD EPYC).", "r²SCAN single point, 17 runs: from 16 s (16 atoms, 105 k-points) to 5.0 min (64 atoms, 48 k-points, cell with vacuum) on 16 vCPUs (AMD EPYC), summing to 25 min.", "HSE06 single point, 4 runs (cell with vacuum): from 54 s (24 atoms, 9 k-points) to 4.5 min (48 atoms, 6 k-points) on 16 vCPUs (AMD EPYC), summing to 13 min.", "r²SCAN relaxation in a fixed cell, 6 runs (cell with vacuum): from 75 s (48 atoms, 8 k-points, 7 steps) to 4.0 min (48 atoms, 12 k-points, 13 steps) on 16 vCPUs (AMD EPYC), summing to 17 min.", "Together these used 20 vCPU-hours and 10 s of an H100.", "These runs were for 4 cuts of its faces together."]}}